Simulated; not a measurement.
{"formula": "V12WSn3", "space_group": "Pmmm", "property": "magnetic ground state among collinear orders", "method": {"name": "r²SCAN", "program": "dft", "known_error": "On metals of V to Ni other than oxides and halides in our tests, it told rightly whether a magnet has a net moment or is an antiferromagnet in 82 of 96, made strong magnets' net moments 14% too large on average, and gave moments to 13 of 22 that have no magnetic order. Its competing phases and elements may have used any of our builds. Put on one zero, their energies agreed within 0.13 meV per atom in nine of ten, but about one magnetic run in fifty ended in another state."}, "notes": ["The moments are spins alone, and a site's is that within a sphere whose radius is about 0.4 of its atom's shortest bond.", "A label such as V1 counts that element's sites, in the structure's order.", "The values with spin–orbit coupling rest on a further run, with no atom moved and the spins started along c. All the others leave it out.", "Plain r²SCAN's moments in the antiferromagnetic metals that we tested were about right where the measured ones are large, but 1 to 2 μB too high where those are about 2 μB or less. Plain r²SCAN also gives moments, small or large, to many metals that have no magnetic order."], "caution": "Some of these results are doubtful; see the notes after them.", "structure": {"cell": {"a": 4.915, "b": 4.926, "c": 9.818}, "sites": [["V", "2i", 0.26, 0, 0], ["V", "2j", 0.2505, 0, 0.5], ["V", "2r", 0, 0.5, 0.1178], ["V", "2r", 0, 0.5, 0.3726], ["V", "4v", 0.5, 0.2594, 0.241], ["W", "1f", 0.5, 0.5, 0], ["Sn", "1h", 0.5, 0.5, 0.5], ["Sn", "2q", 0, 0, 0.2488]], "relaxed_in": "r²SCAN", "starting_structure": "a calculated one from the Alexandria database"}, "values": {"magnetic_order": "antiferromagnetic", "kind_of_order_is_decided_in_this_method": true, "net_moment_μB_per_formula_unit": 0.0, "site_moments_μB": {"V1": [0.22, -0.22], "V2": [0.93, -0.93], "V3": [0.3, -0.3], "V4": [0.57, -0.57], "V5": [0.08, -0.08]}, "with_spin_orbit": {"sizes_of_spin_moments_μB": {"V": {"from": 0.08, "to": 0.94}}}, "without_it_on_the_same_k_points": {"sizes_of_spin_moments_μB": {"V": {"from": 0.08, "to": 0.94}}}, "list_of_orders": [{"order": "the ground state's order (spins opposed in all of the V2–V2 pairs at 2.45 Å)", "energy_meV_per_magnetic_atom": -7.6}, {"order": "no moments", "energy_meV_per_magnetic_atom": 0}]}, "ground_state": {"method": "r²SCAN", "program": "dft", "energy_above_hull_meV_per_atom": 32}, "notes_on_the_results": {"notes": ["By their coarse meshes of k-points, the list's energies can be several meV off.", "Spins are opposed in all of the V2–V2 pairs at 2.46 Å and in all of the V4–V4 pairs at 2.50 Å. The spins form alternating (102) layers, 1.8 Å apart. DFT often gives a metal weak moments that the real one lacks, so this one's may not be real.", "This is the lowest state found from 13 collinear starts. The list's distances and energies, per magnetic atom, are from rougher runs with fewer k-points, on the structure relaxed from parallel spins. With the two compared states relaxed and with the full k-points, this state lies 9.0 meV per magnetic atom below the state without moments. The atoms that count as magnetic here are 1/3 of the V.", "In its magnetic order, a distortion strains the crystal by up to 0.3% and shifts atoms by up to 0.02 Å, which is averaged out in the structure that is given."]}}